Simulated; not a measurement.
{"formula": "Fe5Rh4Pd", "space_group": "P4/mmm", "property": "optical response and colour of a metal", "method": {"name": "r²SCAN", "program": "dft", "known_error": "In our tests on 21 metals, its reflectance near 633 nm missed the measured one by 4 percentage points in the median, but by 19 to 28 in copper, TiN and AuAl₂, and in an earlier test by 38 in VN."}, "notes": ["The spectrum is that of independent particles, without local fields or spin–orbit coupling. The free electrons' damping isn't calculated, but taken as 0.1 eV. The transitions between bands are smeared by 0.1 eV, and their lifetimes, which would smooth peaks and dips, are left out.", "A reflectance is a flat surface's at normal incidence, and the colour is that of its mirror reflection in daylight. They and ε are means over polarisations. The film is free-standing and has that mean ε, and the sunlight is AM1.5G. The sphere is far smaller than the wavelength, and a value for a range is a mean over photon energy.", "These are the figures of the magnetic order that is given, and can change much with that order. The plasma energy and colour can be far off if the moments are false.", "The lowest plasmon is taken as the first energy at which ε₁ rises through zero with an ε₂ under 2, or under 5 if that zero is sharp.", "The remaining notes are on the crystal's structure and ground state.", "r²SCAN puts the magnetic metals Cr, Fe and Co too low in energy beside many of their compounds, so one that has been made can seem unstable, most of all where that element is among its competing phases.", "r²SCAN can give a metal moments that are too large, or that the real one lacks, and can choose the wrong order."], "caution": "The crystal's structure or ground state is in some doubt; see the notes after the results.", "values": {"unscreened_plasma_energy_of_free_electrons_eV": 5.21, "least_unscreened_plasma_energy_over_polarisations_eV": 4.91, "polarisation_of_plasmon_and_onset": "none, as they are those of the mean ε", "lowest_plasmon_eV": null, "interband_onset_eV": null, "reflectance_percent": {"450 nm": 56, "550 nm": 57, "633 nm": 56, "650 nm": 56}, "permittivity_at_633_nm": {"ε1": 6.2, "ε2": 28}, "interband_ε2": {"0.5 eV": 37, "0.75 eV": 28, "1 eV": 24, "1.25 eV": 19, "1.5 eV": 18, "2 eV": 27, "3 eV": 22, "5 eV": 6.3}, "colour_CIELAB": {"L*": 80, "a*": -1, "b*": 0, "C*": 1}, "sunlight_absorbed_by_an_opaque_piece_percent": 41, "daylight_through_a_10_nm_film_percent": 16, "width_of_hyperbolic_range_eV": 0.0, "absorption_of_a_small_sphere_in_water_um2_per_um3": {"400 to 700 nm": 10, "700 to 1350 nm": 5.8}, "mean_interband_ε2_from_800_to_2500_nm": 24}, "structure": {"cell": {"a": 3.002, "c": 14.984}, "sites": [["Fe", "1a", 0, 0, 0], ["Fe", "2g", 0, 0, 0.1988], ["Fe", "2g", 0, 0, 0.3968], ["Rh", "2h", 0.5, 0.5, 0.0996], ["Rh", "2h", 0.5, 0.5, 0.299], ["Pd", "1d", 0.5, 0.5, 0.5]], "relaxed_in": "r²SCAN", "starting_structure": "a calculated one from the Alexandria database"}, "ground_state": {"method": "r²SCAN", "program": "dft", "energy_above_hull_meV_per_atom": 34, "magnetic_order": "ferromagnetic", "kind_of_order_is_decided_in_this_method": false}, "notes_on_the_results": {"notes": ["The free electrons' plasma energy is 5.21 eV (5.4 across c and 4.9 along c). The mean ε₁ first rises through zero at 1.33 eV, but with an ε₂ of 19 that is too damped to count as a plasmon. The mean ε has no plasmon up to 24 eV.", "Up to 8 eV, the mean ε₂ of the transitions between bands has a local peak of 28 at 2.0 eV. It is already over 1 at 0.3 eV, the lowest energy that is looked at, so no onset is given.", "Between 0.5 and 5 eV, a small sphere of it in water absorbs with its most prominent peak at 1.39 eV, where its cross-section for each volume is 7.2 μm² per μm³ and ε is 2.0 + 18i for the polarisation that absorbs most. By 5 eV that cross-section has risen further, to 78. The sphere's plasmon needs ε₁ near −3.5 and a small ε₂.", "From 2.28 eV to 2.47 eV, ε₁ is negative for one polarisation and positive for another. But to count as hyperbolic it has to be larger in size than ε₂ in both, and no such range is 0.05 eV wide. Within that stretch it comes nearest at 2.37 eV, where ε is 1.9 + 27i across c and −1.8 + 26i along c.", "The remaining notes are on the crystal's structure and ground state.", "The crystal's relaxation moved far from the starting structure.", "The magnetic order is undecided, since the lowest states are too close to rank with confidence.", "The ground state leaves out spin–orbit coupling, which is strong on Rh, and can change or remove the moments, and with them the order and any gap."]}, "run_times": {"this_property": ["r²SCAN single point with independent-particle optics (10 atoms, 676 k-points, 338-point k-mesh for the optics, 188 bands, k·p interpolation between the k-points, spin-polarised): 66 s on 16 vCPUs (AMD EPYC)."]}}